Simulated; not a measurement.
{"formula": "Pt9In2Al", "space_group": "P4/mmm", "property": "electric field gradients and quadrupole couplings", "method": {"name": "r²SCAN", "program": "dft", "known_error": "These runs use's own PAW data, which differ from the ground state's."}, "notes": ["The gradients are for atoms at rest. Vzz is the tensor's principal value of largest size. A coupling is the size of eQVzz/h, for the isotope's tabulated quadrupole moment Q (Stone, IAEA, INDC(NDS)-0833, 2021). A site's number counts its element's sites in the structure's order.", "Spin–orbit coupling is left out, which can move the gradients at and beside Pt and In. In our tests it moved some heavy elements' by next to nothing, and Bi's in Bi₂Se₃ by over half."], "caution": "Some of these results are doubtful; see the notes after them.", "structure": {"cell": {"a": 3.972, "c": 11.937}, "sites": [["Pt", "1a", 0, 0, 0], ["Pt", "2e", 0, 0.5, 0.5], ["Pt", "2g", 0, 0, 0.3284], ["Pt", "4i", 0, 0.5, 0.1565], ["In", "2h", 0.5, 0.5, 0.3304], ["Al", "1c", 0.5, 0.5, 0]], "relaxed_in": "r²SCAN", "starting_structure": "a calculated one from the Alexandria database"}, "values": {"sites": {"Pt1": {"Vzz_1e21_V_per_m2": -10.2, "asymmetry": 0.0, "Vzz_axis": "along c"}, "Pt2": {"Vzz_1e21_V_per_m2": -10.5, "asymmetry": 0.0, "Vzz_axis": "at right angles to c"}, "Pt3": {"Vzz_1e21_V_per_m2": -10.8, "asymmetry": 0.0, "Vzz_axis": "along c"}, "Pt4": {"Vzz_1e21_V_per_m2": -10.7, "asymmetry": 0.0, "Vzz_axis": "at right angles to c"}, "In": {"Vzz_1e21_V_per_m2": 1.32, "asymmetry": 0.0, "isotope": "115In", "quadrupole_coupling_size_MHz": 24.6, "highest_NQR_line_MHz": 4.1}, "Al": {"Vzz_1e21_V_per_m2": -0.41, "asymmetry": 0.0, "isotope": "27Al", "quadrupole_coupling_size_MHz": 1.44, "highest_NQR_line_MHz": 0.433}}}, "ground_state": {"method": "r²SCAN", "program": "dft", "energy_above_hull_meV_per_atom": 7, "magnetic_order": "none"}, "notes_on_the_results": {"notes": ["By Löwdin's projections in the DFT code, Pt2's d orbitals hold 9.02 electrons, and dxy + dx²−y² − (dxz + dyz)/2 − dz² is +0.05, with z along the axis of Vzz; Pt3's d orbitals hold 9.03 electrons, and dxy + dx²−y² − (dxz + dyz)/2 − dz² is +0.06, with z along the axis of Vzz; Pt4's d orbitals hold 8.98 electrons, and dxy + dx²−y² − (dxz + dyz)/2 − dz² is +0.07, with z along the axis of Vzz. These counts move charge from anions to cations, so they compare only between sites with like neighbours, and to about 0.03 electron. A positive imbalance makes Vzz more positive, but uneven p orbitals, which aren't counted, often outweigh it.", "The gradient at Pt1, Pt2, Pt3 and Pt4 is what is left of large parts that cancel.", "At In and Al, a coarser mesh of k-points may change the gradient by up to a quarter, or by 0.04 × 10²¹ V/m² where it is small.", "We haven't compared a gradient at Pt1, Pt2, Pt3 and Pt4 with measurement, so the known error doesn't cover it."]}, "run_times": {"this_property": ["r²SCAN single point with electric field gradients (12 atoms, 1,014 k-points): 95 s on 4 vCPUs (Intel Xeon).", "r²SCAN single point with electric field gradients on a coarser k-mesh as a check (12 atoms, 486 k-points): 73 s on 4 vCPUs (Intel Xeon).", "r²SCAN single point (12 atoms, 486 k-points): 39 s on 4 vCPUs (AMD EPYC).", "Together these used 14 vCPU-minutes."]}}